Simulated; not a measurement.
{"formula": "La6Ge3TeS2", "space_group": "C2/m", "property": "orbital make-up of the electronic states", "method": {"name": "r²SCAN+rVV10, with Löwdin's projections of the states", "program": "our DFT code", "known_error": "In our tests on 61 crystals, our DFT code and VASP agreed within 0.05 eV on a centre and 1 point on a share nine times in ten, but another choice of orbitals often changes a share by 10 to 60% of itself, and typically moves a centre by 0.1 eV, or by 0.3 for an early metal's d and 0.7 for a metal's p."}, "notes": ["Our DFT code projects the states on free atoms' orbitals, made orthogonal by Löwdin's method, and our own script averages over energy, so counts and shares are approximate.", "A shell's centre is the mean energy of the middle 80% of its filled states, over all its element's atoms, and its marks are the means around their 10% and 90% points. Its count includes its share of the bonds, so a formally empty shell has one too.", "Energies are from the Fermi level, and states are counted down to −12 eV, or −17 for La 5d, Ge 4s, Ge 4p, Te 5s, Te 5p and S 3p. A shell may have gaps between its marks, so its centre is a mean and needn't be a level. Weight in a distant band can pull a mark far out, and the centre too.", "Densities of states are of both spins, and are converged to about 5%, except beside narrow peaks and in dips. Those at the Fermi level are averaged over about 0.1 eV, so beside a steep edge they take in its tail.", "The rest of the states lies in shells that aren't named, such as most elements' outer s, or in no orbital, as between the atoms. Most metals' empty p shells aren't projected on, so their neighbours' counts and shares take in part of that weight.", "The d shell of La is wide enough to take in part of the neighbours' states, so its weight in the filled states and at the Fermi level can be too high.", "The f shell of La is empty in the free atom, so its count is mixed in from other states, and its weight in the filled states and at the Fermi level depends much on the projection.", "These states are calculated without spin–orbit coupling, which would split Te 5p."], "caution": "The crystal's structure or ground state is in some doubt; see the notes after the results.", "structure": {"cell": {"a": 19.066, "b": 4.377, "c": 8.774, "beta": 103.06}, "sites": [["La", "4i", 0.1666, 0, 0.0844], ["La", "4i", 0.1735, 0, 0.5858], ["La", "4i", 0.4988, 0, 0.2329], ["Ge", "2a", 0, 0, 0], ["Ge", "4i", 0.3351, 0, 0.6693], ["Te", "2c", 0, 0, 0.5], ["S", "4i", 0.3315, 0, 0.1641]], "relaxed_in": "r²SCAN+rVV10", "starting_structure": "a calculated one from the Alexandria database"}, "values": {"filled_shells": {"La 5d": {"electrons_per_atom": 2.0, "centre_eV": null, "lower_mark_eV": null, "upper_mark_eV": -0.4}, "La 4f": {"electrons_per_atom": 0.1, "centre_eV": -1.36, "lower_mark_eV": -4.3, "upper_mark_eV": -0.2}, "Ge 4s": {"electrons_per_atom": 1.4, "centre_eV": -7.1, "lower_mark_eV": -7.3, "upper_mark_eV": -6.6}, "Ge 4p": {"electrons_per_atom": 3.1, "centre_eV": -0.82, "lower_mark_eV": -2.5, "upper_mark_eV": -0.3}, "Te 5s": {"electrons_per_atom": 1.6, "centre_eV": -11.38, "lower_mark_eV": -11.5, "upper_mark_eV": -11.1}, "Te 5p": {"electrons_per_atom": 4.4, "centre_eV": -3.18, "lower_mark_eV": -3.9, "upper_mark_eV": -2.1}, "S 3p": {"electrons_per_atom": 4.7, "centre_eV": -3.59, "lower_mark_eV": -4.0, "upper_mark_eV": -3.0}}, "states_at_the_fermi_level_per_eV_per_atom": 0.16, "mean_states_per_eV_per_atom_in_ranges_from_the_fermi_level": {"−1.5 to 0 eV": 0.99, "−0.3 to 0 eV": 0.44, "0 to 0.3 eV": 0.13, "0 to 1.5 eV": 0.35}, "shares_at_the_fermi_level_percent": {"La 5d": 41, "Ge 4p": 41, "La 4f": 10, "S 3p": 4, "Te 5p": 3, "the rest": 2}, "states_at_the_fermi_level_per_eV_per_atom_of_its_element": {"La 5d": 0.13, "La 4f": 0.032, "Ge 4s": 0.0, "Ge 4p": 0.26, "Te 5s": 0.0, "Te 5p": 0.054, "S 3p": 0.037}}, "ground_state": {"method": "r²SCAN+rVV10", "program": "our DFT code", "energy_above_hull_meV_per_atom": 49, "magnetic_order": "none"}, "notes_on_the_results": {"notes": ["Part of La 5d lies far down, among the s bands, which pull its lower mark down to −7.5 eV, and can pull its centre too, which comes out at −2.10 eV, so neither is given as a value.", "Within 1.5 eV of the Fermi level the density of states, per eV and atom and averaged over about 0.1 eV, is highest (1.52) at −0.65 eV. It stays above half of that from −1.28 to −0.23 eV. Within 1.5 eV of the Fermi level it is lowest (0.12) at +0.10 eV.", "The remaining notes are on the crystal's structure and ground state.", "The ground state's bands, in r²SCAN+rVV10, touch or overlap only slightly, and that functional can close a real gap."]}, "run_times": {"this_property": ["Our DFT code, r²SCAN+rVV10 single point with density of states (12 atoms, 256 k-points, 2,048-point k-mesh for the density of states): 97 s on 16 vCPUs (AMD EPYC)."]}}